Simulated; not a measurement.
{"formula": "Tl3Ca2CeSe6", "space_group": "C2/m", "property": "relaxed structure and formation energy", "method": {"name": "r²SCAN+rVV10", "program": "our DFT code", "known_error": "On compounds with a large volume per atom in our tests, it missed measured formation enthalpies by 0.06 eV per atom and volumes by 1.7% on average. Its competing phases and elements may have used any of our builds. Put on one zero, their energies agreed within 0.13 meV per atom in nine of ten, but about one magnetic run in fifty ended in another state."}, "notes": ["A learned potential took the relaxation's first steps, and DFT finished it. No distortion of lower symmetry was looked for, except any that an order of spins or orbitals brings, so the crystal may be unstable against one.", "The values with spin–orbit coupling rest on a further run, with no atom moved. All the others leave it out. In our tests on six compounds, our DFT code and VASP differed by 0.01 eV per atom on average in the coupling's effect on the formation energy.", "The hull is built from a list of measured and predicted phases of these elements, in the same method. Most of those were relaxed by a learned potential and then loosely by DFT, which in a few left the potential's cell as it was.", "Without spin–orbit coupling, which lowers free atoms of Tl, Pb, Bi and Po, the cohesive energy is too high.", "The states at the Fermi level are averaged over about 0.1 eV.", "A label such as Tl1 counts that element's sites, in the structure's order.", "The formation energy is relative to hcp Tl, fcc Ca, fcc Ce and trigonal Se.", "Our list of phases has no other structure of this formula, so none was compared.", "r²SCAN leaves the 4f electron of trivalent Ce at the Fermi level, which can make an insulator a metal. A partly filled 4f shell has several states in r²SCAN, and a calculation can end in one that is up to 0.1 eV per atom above the lowest."], "values": {"formation_energy_eV_per_atom": -1.374, "energy_above_hull_meV_per_atom": 62, "cohesive_energy_eV_per_atom": 4.04, "band_gap_eV": 0.0, "states_at_fermi_level_per_eV_per_atom": 0.53, "unenhanced_sommerfeld_coefficient_mJ_per_K2_per_mol_of_atoms": 1.24, "density_g_per_cm3": 6.34, "volume_Å3_per_atom": 28.54, "magnetic_order": "none", "formation_energy_with_spin_orbit_eV_per_atom": -1.343, "band_gap_with_spin_orbit_eV": 0.0, "states_at_fermi_level_with_spin_orbit_per_eV_per_atom": 0.53, "dimensions_of_bonding": 3, "is_polar": false, "nearest_neighbours_Å": {"Ce–Se": 2.85, "Ca–Se": 2.95, "Tl–Se": 3.19}, "neighbours": {"Tl1": "6 Se (4 at 3.19 and 2 at 3.26 Å) [TlSe₆ octahedron, angles 80 to 100°]", "Tl2": "6 Se (4 at 3.19 and 2 at 3.25 Å) [TlSe₆ octahedron, angles 80 to 99°]", "Ca": "6 Se (2 at 2.95 and 4 at 2.96 Å) [CaSe₆ octahedron, angles 84 to 94°]", "Ce": "6 Se (4 at 2.85 and 2 at 2.86 Å) [CeSe₆ octahedron]", "Se1": "1 Ce at 2.86 Å, 2 Ca at 2.96 Å and 3 Tl (2 at 3.19 and 1 at 3.26 Å)", "Se2": "1 Ce at 2.85 Å, 2 Ca at 2.95 and 2.96 Å and 3 Tl (2 at 3.19 and 1 at 3.25 Å)"}, "lowest_mixture_of_other_formulas": [{"formula": "Tl4CeSe4", "space_group": "C2/m", "share_of_atoms": 0.45, "formation_energy_eV_per_atom": -0.947, "structure_is_from": "Alexandria"}, {"formula": "CaSe", "space_group": "Fm-3m", "share_of_atoms": 0.333, "formation_energy_eV_per_atom": -2.337, "structure_is_from": "the Materials Project"}, {"formula": "TlCe2Se6", "space_group": "Immm", "share_of_atoms": 0.15, "formation_energy_eV_per_atom": -1.375, "structure_is_by_analogy": true}, {"formula": "TlSe", "space_group": "I4/mcm", "share_of_atoms": 0.067, "formation_energy_eV_per_atom": -0.371, "structure_is_from": "the Materials Project"}], "energy_above_that_mixture_meV_per_atom": 62}, "structure": {"cell": {"a": 7.327, "b": 12.692, "c": 7.76, "beta": 108.38}, "sites": [["Tl", "2a", 0, 0, 0], ["Tl", "4g", 0, 0.3303, 0], ["Ca", "4h", 0, 0.1656, 0.5], ["Ce", "2d", 0, 0.5, 0.5], ["Se", "4i", 0.2519, 0, 0.7207], ["Se", "8j", 0.2333, 0.3386, 0.7158]], "relaxed_in": "r²SCAN+rVV10", "before_relaxation": {"source": "a calculated one from the Alexandria database", "space_group": "C2/m", "cell": {"a": 7.435, "b": 12.878, "c": 7.851, "beta": 108.37}, "sites": [["Tl", "2a", 0, 0, 0], ["Tl", "4g", 0, 0.3311, 0], ["Ca", "4h", 0, 0.1657, 0.5], ["Ce", "2d", 0, 0.5, 0.5], ["Se", "4i", 0.2516, 0, 0.7172], ["Se", "8j", 0.2318, 0.3391, 0.713]]}}, "notes_on_the_results": {"notes": ["Through its 6 Se, each Tl shares edges with 6 Tl, 4 Ca and 2 Ce, and corners with 4 Ca and 2 Ce. Through its 6 Se, Ca shares edges with 6 Tl, 3 Ca and 3 Ce, and corners with 6 Tl. Through its 6 Se, Ce shares edges with 6 Tl and 6 Ca, and corners with 6 Tl.", "No lower state came from starting with parallel or opposed spins.", "Its Fermi level lies about 0.5 eV below a gap of about 0.3 eV, with 1 hole between them for every 12 atoms."]}, "run_times": {"relaxation_and_ground_state": ["The learned potential PET-MAD, first guess at the structure, which DFT may not use (12 atoms): 13 s on 4 vCPUs (AMD EPYC).", "Our DFT code, r²SCAN+rVV10 single point (12 atoms, 3×3×3 k-mesh, spin-polarised): 39 s on 4 vCPUs (Intel Xeon).", "Our DFT code, r²SCAN+rVV10 single point, 9 runs (light settings): from 4 s (12 atoms, 100 k-points) to 39 s (24 atoms, 50 k-points, spin-polarised) on 16 vCPUs, summing to 2.3 min.", "Our DFT code, r²SCAN+rVV10 relaxation, 2 runs (12 atoms): 22 s (5×5×5 k-mesh, 6 steps) and 29 s (294 k-points, 2 steps) on 16 vCPUs (Intel Xeon).", "Our DFT code, r²SCAN+rVV10 single point with band energies (12 atoms, 135 k-points, bands at 215 k-points): 11 s on 16 vCPUs (AMD EPYC).", "Our DFT code, r²SCAN+rVV10 single point with density of states (12 atoms, 4×4×4 k-mesh, 8×8×8 k-mesh for the density of states): 16 s on 16 vCPUs (Intel Xeon).", "Our DFT code, r²SCAN+rVV10+SOC single point with density of states (12 atoms, 4×4×4 k-mesh, 8×8×8 k-mesh for the density of states): 1.7 min on 16 vCPUs (Intel Xeon).", "Together these used 88 vCPU-minutes."]}}